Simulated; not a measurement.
{"formula": "Mn2SiO3(OH)2·H2O", "space_group": "Pca2_1", "property": "Bader charges", "method": {"name": "r²SCAN+U+rVV10 (U = 1.7 eV on Mn), with Bader's analysis of the density", "program": "our DFT code", "known_error": "In our tests on over 100 crystals, our DFT code's and VASP's mean charges of an element differed by 0.01 e in the median, and by about 0.3 e at most, in perchlorates, where our DFT code's match a calculation with all the electrons."}, "notes": ["Sites are numbered by element in the order of the structure's list, and are given only where an element's atoms differ by 0.05 e or more.", "A Bader charge is not an oxidation state: in a salt it's usually smaller, and in an alloy it also counts how the atoms share the space.", "Our own script averages the atoms' charges, and gives any maximum of the density on a bond between two like atoms of a non-metal or metalloid to those atoms.", "The remaining notes are on the crystal's structure and ground state.", "In our tests on oxides of divalent Mn or Ni, the gap in r²SCAN with a U was mostly too narrow, by up to 1.8 eV.", "r²SCAN+U+rVV10 can choose the wrong magnetic order, or give one to a crystal that really has none."], "values": {"mean_charges_e": {"Mn": 1.56, "H": 0.61, "Si": 3.31, "O": -1.48}, "charges_of_unlike_sites_e": {"H1": 0.64, "H2": 0.65, "H3": 0.56, "H4": 0.6, "O1": -1.34, "O2": -1.57, "O3": -1.33, "O4": -1.36, "O5": -1.61, "O6": -1.68}, "mean_basin_volumes_Å3": {"Mn": 10.1, "H": 1.8, "Si": 2.8, "O": 15.1}}, "structure": {"cell": {"a": 12.672, "b": 7.178, "c": 5.322}, "sites": [["Mn", "4a", 0.0409, 0.1696, 0], ["Mn", "4a", 0.1891, 0.183, 0.4797], ["H", "4a", -0.0006, 0.334, 0.5038], ["H", "4a", 0.0636, 0.4804, 0.6795], ["H", "4a", 0.1187, 0.889, 0.2335], ["H", "4a", 0.1818, 0.4601, 0.1288], ["Si", "4a", 0.1855, 0.7879, 0.7949], ["O", "4a", 0.0518, 0.3432, 0.6446], ["O", "4a", 0.0727, 0.6913, 0.7492], ["O", "4a", 0.0754, 0.9851, 0.3078], ["O", "4a", 0.1762, 0.3256, 0.1316], ["O", "4a", 0.1818, 0.0124, 0.8076], ["O", "4a", 0.2307, 0.7172, 0.0738]], "relaxed_in": "r²SCAN+U+rVV10 (U = 1.7 eV on Mn)", "starting_structure": "a measured one from the Crystallography Open Database"}, "ground_state": {"method": "r²SCAN+U+rVV10", "program": "our DFT code", "energy_above_hull_meV_per_atom": 0, "magnetic_order": "antiferromagnetic"}, "run_times": {"this_property": ["Our DFT code, r²SCAN+U+rVV10 single point with Bader charges (52 atoms, 80 k-points, spin-polarised): 2.6 min on 16 vCPUs (AMD EPYC)."]}}